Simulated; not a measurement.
{"formula": "Zr4Al11Si", "space_group": "Pmmm", "property": "electric field gradients and quadrupole couplings", "method": {"name": "r²SCAN", "program": "dft", "known_error": "In our tests on 74 crystals, 83 quadrupole couplings of various elements lay typically 10% from the measured ones, and within 25% four times in five, though small ones can be far off."}, "notes": ["The gradients are for atoms at rest. Vzz is the tensor's principal value of largest size. A coupling is the size of eQVzz/h, for the isotope's tabulated quadrupole moment Q (Stone, IAEA, INDC(NDS)-0833, 2021). A site's number counts its element's sites in the structure's order."], "caution": "Some of these results are doubtful; see the notes after them.", "structure": {"cell": {"a": 3.967, "b": 4.007, "c": 17.131}, "sites": [["Zr", "2q", 0, 0, 0.1207], ["Zr", "2t", 0.5, 0.5, 0.3855], ["Al", "1b", 0.5, 0, 0], ["Al", "1d", 0.5, 0, 0.5], ["Al", "1e", 0, 0.5, 0], ["Al", "2q", 0, 0, 0.3715], ["Al", "2r", 0, 0.5, 0.2507], ["Al", "2s", 0.5, 0, 0.2508], ["Al", "2t", 0.5, 0.5, 0.1244], ["Si", "1g", 0, 0.5, 0.5]], "relaxed_in": "r²SCAN", "starting_structure": "a calculated one from the Materials Project"}, "values": {"sites": {"Zr1": {"Vzz_1e21_V_per_m2": -1.31, "asymmetry": 0.62, "isotope": "91Zr", "quadrupole_coupling_size_MHz": 5.56, "highest_NQR_line_MHz": 1.56}, "Zr2": {"Vzz_1e21_V_per_m2": -1.67, "asymmetry": 0.74, "isotope": "91Zr", "quadrupole_coupling_size_MHz": 7.09, "highest_NQR_line_MHz": 1.96}, "Al1": {"Vzz_1e21_V_per_m2": 2.27, "asymmetry": 0.03, "Vzz_axis": "along b", "isotope": "27Al", "quadrupole_coupling_size_MHz": 8.04, "highest_NQR_line_MHz": 2.41}, "Al2": {"Vzz_1e21_V_per_m2": 2.99, "asymmetry": 0.74, "Vzz_axis": "along a", "isotope": "27Al", "quadrupole_coupling_size_MHz": 10.6, "highest_NQR_line_MHz": 2.93}, "Al3": {"Vzz_1e21_V_per_m2": 2.22, "asymmetry": 0.03, "Vzz_axis": "along a", "isotope": "27Al", "quadrupole_coupling_size_MHz": 7.85, "highest_NQR_line_MHz": 2.36}, "Al4": {"Vzz_1e21_V_per_m2": 3.34, "asymmetry": 0.23, "Vzz_axis": "along c", "isotope": "27Al", "quadrupole_coupling_size_MHz": 11.8, "highest_NQR_line_MHz": 3.51}, "Al5": {"Vzz_1e21_V_per_m2": -0.81, "asymmetry": 0.64, "Vzz_axis": "along c", "isotope": "27Al", "quadrupole_coupling_size_MHz": 2.86, "highest_NQR_line_MHz": 0.802}, "Al6": {"Vzz_1e21_V_per_m2": -0.77, "asymmetry": 0.75, "Vzz_axis": "along c", "isotope": "27Al", "quadrupole_coupling_size_MHz": 2.71, "highest_NQR_line_MHz": 0.748}, "Al7": {"Vzz_1e21_V_per_m2": 3.07, "asymmetry": 0.01, "Vzz_axis": "along c", "isotope": "27Al", "quadrupole_coupling_size_MHz": 10.9, "highest_NQR_line_MHz": 3.27}, "Si": {"Vzz_1e21_V_per_m2": 3.82, "asymmetry": 0.04}}}, "ground_state": {"method": "r²SCAN", "program": "dft", "energy_above_hull_meV_per_atom": 20, "magnetic_order": "none"}, "notes_on_the_results": {"notes": ["By Löwdin's projections, Al2's p orbital along the axis of Vzz holds 0.60 electrons, and the two across it 0.76 each on average; Al4's p orbital along the axis of Vzz holds 0.57 electrons, and the two across it 0.75 each on average; Al7's p orbital along the axis of Vzz holds 0.59 electrons, and the two across it 0.75 each on average. These counts move charge from anions to cations, so they compare only between sites with like neighbours, and to about 0.03 electron. In our tests an imbalance of under 0.2 electron followed the gradient poorly.", "At Zr1, Zr2 and Si, a coarser mesh of k-points may change the gradient by up to a quarter, or by 0.04 × 10²¹ V/m² where it is small."]}, "run_times": {"this_property": ["r²SCAN single point with electric field gradients, 2 runs (16 atoms): 7 s (324 k-points) and 12 s (702 k-points) on 16 vCPUs (AMD EPYC).", "r²SCAN single point (16 atoms, 324 k-points): 7 s on 16 vCPUs (AMD EPYC).", "Together these used 6.9 vCPU-minutes."]}}